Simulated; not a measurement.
{"formula": "LaPd3P2", "space_group": "C2/m", "property": "orbital make-up of the electronic states", "method": {"name": "r²SCAN, with Löwdin's projections of the states", "program": "our DFT code", "known_error": "In our tests on 61 crystals, our DFT code and VASP agreed within 0.05 eV on a centre and 1 point on a share nine times in ten, but another choice of orbitals often changes a share by 10 to 60% of itself, and typically moves a centre by 0.1 eV, or by 0.3 for an early metal's d and 0.7 for a metal's p."}, "notes": ["Our DFT code projects the states on free atoms' orbitals, made orthogonal by Löwdin's method, and our own script averages over energy, so counts and shares are approximate.", "A shell's centre is the mean energy of the middle 80% of its filled states, over all its element's atoms, and its marks are the means around their 10% and 90% points. Its count includes its share of the bonds, so a formally empty shell has one too.", "Energies are from the Fermi level, and states are counted down to −12 eV, or −17 for La 5d and P 3p. A shell may have gaps between its marks, so its centre is a mean and needn't be a level. Weight in a distant band can pull a mark far out, and the centre too.", "Densities of states are of both spins, and are converged to about 5%, except beside narrow peaks and in dips. Those at the Fermi level are averaged over about 0.1 eV, so beside a steep edge they take in its tail.", "The rest of the states lies in shells that aren't named, such as most elements' outer s, or in no orbital, as between the atoms. Most metals' empty p shells aren't projected on, so their neighbours' counts and shares take in part of that weight.", "The d shell of La is wide enough to take in part of the neighbours' states, so its weight in the filled states and at the Fermi level can be too high.", "The f shell of La is empty in the free atom, so its count is mixed in from other states, and its weight in the filled states and at the Fermi level depends much on the projection."], "structure": {"cell": {"a": 16.393, "b": 4.053, "c": 9.896, "beta": 108.5}, "sites": [["La", "2a", 0, 0, 0], ["La", "4i", 0.1531, 0, 0.7028], ["Pd", "2d", 0, 0.5, 0.5], ["Pd", "4i", 0.0486, 0, 0.3361], ["Pd", "4i", 0.2282, 0, 0.394], ["Pd", "4i", 0.3235, 0, 0.0332], ["Pd", "4i", 0.3666, 0, 0.7883], ["P", "4i", 0.2015, 0, 0.1285], ["P", "4i", 0.3665, 0, 0.5506], ["P", "4i", 0.4659, 0, 0.2181]], "relaxed_in": "r²SCAN", "starting_structure": "a calculated one from the Alexandria database"}, "values": {"filled_shells": {"La 5d": {"electrons_per_atom": 2.1, "centre_eV": -3.13, "lower_mark_eV": null, "upper_mark_eV": -0.5}, "La 4f": {"electrons_per_atom": 0.2, "centre_eV": -2.23, "lower_mark_eV": -5.4, "upper_mark_eV": -0.3}, "Pd 4d": {"electrons_per_atom": 9.2, "centre_eV": -3.53, "lower_mark_eV": -5.6, "upper_mark_eV": -1.6}, "P 3p": {"electrons_per_atom": 3.6, "centre_eV": -4.11, "lower_mark_eV": -6.5, "upper_mark_eV": -0.8}}, "states_at_the_fermi_level_per_eV_per_atom": 0.42, "mean_states_per_eV_per_atom_in_ranges_from_the_fermi_level": {"−1.5 to 0 eV": 0.51, "−0.3 to 0 eV": 0.47, "0 to 0.3 eV": 0.33, "0 to 1.5 eV": 0.36}, "shares_at_the_fermi_level_percent": {"Pd 4d": 39, "P 3p": 33, "La 5d": 17, "La 4f": 3, "the rest": 8}, "states_at_the_fermi_level_per_eV_per_atom_of_its_element": {"La 5d": 0.44, "La 4f": 0.074, "Pd 4d": 0.33, "P 3p": 0.43}}, "ground_state": {"method": "r²SCAN", "program": "our DFT code", "energy_above_hull_meV_per_atom": 20, "magnetic_order": "none"}, "notes_on_the_results": {"notes": ["Part of La 5d lies far down, among the s bands, which pull its lower mark down to −8.6 eV, so that isn't given as a value.", "Within 1.5 eV of the Fermi level the density of states, per eV and atom and averaged over about 0.1 eV, is highest (0.63) at −0.35 eV. Within 1.5 eV of the Fermi level it is lowest (0.27) at +0.40 eV."]}, "run_times": {"this_property": ["Our DFT code, r²SCAN single point with density of states (18 atoms, 324 k-points, 2,023-point k-mesh for the density of states): 2.6 min on 16 vCPUs (AMD EPYC)."]}}